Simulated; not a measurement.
{"formula": "SrN2", "space_group": "I4/mmm", "property": "relaxed structure and formation energy", "method": {"name": "r²SCAN", "program": "dft", "known_error": "On compounds other than oxides and halides in our tests, it missed measured formation enthalpies by 0.06 eV per atom and volumes by 1.6% on average. Its competing phases and elements may have used any of our builds. Put on one zero, their energies agreed within 0.13 meV per atom in nine of ten, but about one magnetic run in fifty ended in another state."}, "notes": ["A learned potential took the relaxation's first steps, and DFT finished it. No distortion of lower symmetry was looked for, except any that an order of spins or orbitals brings, so the crystal may be unstable against one.", "The hull is built from a list of measured and predicted phases of these elements, in the same method. Most of those were relaxed by a learned potential and then loosely by DFT, which in a few left the potential's cell as it was.", "The measured crystal that matches it was made under high pressure, and may be only metastable at normal pressure.", "The formation energy is relative to fcc Sr (ferromagnetic in r²SCAN, unlike the real metal; the moments lower that metal by about 8 meV per Sr atom) and N₂ molecules.", "r²SCAN makes azides too stable beside N₂. In our tests without dispersion, 11 metal azides all came out below their measured formation enthalpies (Gray and Waddington, 1956, Proc. R. Soc. Lond. A 235, 106), by 0.5 to 1.1 eV for each N₃ group. So an azide can seem stable though the real one would release energy by giving off N₂."], "caution": "Some of these results are doubtful; see the notes after them.", "values": {"formation_energy_eV_per_atom": -0.654, "energy_above_hull_meV_per_atom": 0, "cohesive_energy_eV_per_atom": 4.45, "band_gap_eV": 0.0, "states_at_fermi_level_per_eV_per_atom": 0.04, "unenhanced_sommerfeld_coefficient_mJ_per_K2_per_mol_of_atoms": 0.09, "density_g_per_cm3": 4.15, "volume_Å3_per_atom": 15.42, "magnetic_order": "antiferromagnetic", "kind_of_order_is_decided_in_this_method": true, "net_moment_μB_per_formula_unit": 0.0, "dimensions_of_bonding": 3, "is_polar": false, "nearest_neighbours_Å": {"N–N": 1.26, "Sr–N": 2.52}, "neighbours": {"Sr": "10 N (2 at 2.52 and 8 at 2.78 Å)", "N": "1 N at 1.26 Å and 5 Sr (1 at 2.52 and 4 at 2.78 Å)"}, "shortest_distances_of_other_pairs_Å": {"Sr–Sr": 3.83}, "lowest_mixture_of_other_formulas": [{"formula": "SrN", "space_group": "C2/m", "share_of_atoms": 0.533, "formation_energy_eV_per_atom": -0.679, "structure_is_from": "the Materials Project"}, {"formula": "Sr(N3)2", "space_group": "Fddd", "share_of_atoms": 0.467, "formation_energy_eV_per_atom": -0.23, "structure_is_from": "the Materials Project"}], "energy_above_that_mixture_meV_per_atom": -185}, "structure": {"cell": {"a": 3.832, "c": 6.302}, "sites": [["Sr", "2a", 0, 0, 0], ["N", "4e", 0, 0, 0.4001]], "relaxed_in": "r²SCAN", "before_relaxation": {"source": "a measured one from the Crystallography Open Database", "space_group": "I4/mmm", "cell": {"a": 3.812, "c": 6.283}, "sites": [["Sr", "2a", 0, 0, 0], ["N", "4e", 0, 0, 0.4024]]}}, "measured": ["Measured at an unlisted temperature: a = 3.812 Å and c = 6.283 Å (Auffermann et al., Angewandte Chemie (Edition international) 40, 547, 2001; COD 1534678). That crystal was made under high pressure. The relaxed volume is 1.4% larger. In the measured cell, the relaxed fractional coordinates put every atom within 0.02 Å of its measured place.", "The measured bulk modulus is 78 GPa, at 298 K, by x-ray diffraction under pressure, on a powder (Schneider, thesis, 2013)."], "notes_on_the_results": {"notes": ["The states at the Fermi level are averaged over about 0.1 eV. Its bands overlap so little that this average may be what gives it most of them, so they and the Sommerfeld coefficient are only rough.", "Through its 10 N, Sr shares faces with 4 Sr, and edges with 12 Sr.", "Another structure of this formula, one built by analogy with a form of BaN₂, in space group C2/c, lies 10 meV per atom above the crystal.", "The relaxed crystal is itself among the listed phases, one from the Materials Project, and the Materials Project or the COD lists a sample in its space group.", "Only some starts reach its moments, and DFT often gives such a metal moments that the real one lacks, so this one's may not be real.", "Any gap is under 0.05 eV, as the valence and conduction bands touch or nearly do. They are at most 0.02 eV apart.", "Its bands, in r²SCAN, touch or overlap only slightly, and that functional can close a real gap."]}, "run_times": {"relaxation_and_ground_state": ["The learned potential PET-MAD, first guess at the structure, which DFT may not use (3 atoms): 11 s on 4 vCPUs (AMD EPYC).", "r²SCAN single point (3 atoms, 200 k-points, spin-polarised): 5 s on 4 vCPUs (AMD EPYC).", "r²SCAN relaxation (3 atoms, 800 k-points, spin-polarised, 5 steps): 14 s on 4 vCPUs (Intel Xeon).", "r²SCAN single point, 8 runs: from 5 s (3 atoms, 10×10×10 k-mesh, light settings) to 15 s (6 atoms, 500 k-points, spin-polarised, light settings) on 4 vCPUs (AMD EPYC), summing to 65 s.", "r²SCAN relaxation, 4 runs (spin-polarised): from 8 s (6 atoms, 392 k-points, 6 steps) to 12 s (3 atoms, 4,800 k-points, 5 steps) on 16 vCPUs (AMD EPYC), summing to 38 s.", "r²SCAN single point with band energies, 2 runs (6 atoms, 968 k-points, spin-polarised): 7 s (bands at 235 k-points) and 13 s (bands at 680 k-points) on 16 vCPUs (AMD EPYC).", "r²SCAN single point with band energies (6 atoms, 968 k-points, bands at 17 k-points, spin-polarised): 11 s on 4 vCPUs (AMD EPYC).", "Together these used 23 vCPU-minutes."]}}